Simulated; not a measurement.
{"formula": "CuRhSiS4", "space_group": "Imma", "property": "band gap", "method": {"name": "HSE06, without phonons or spin–orbit coupling, but for the values that name the coupling", "program": "dft"}, "structure": {"cell": {"a": 6.84, "b": 6.992, "c": 9.653}, "sites": [["Cu", "4e", 0, 0.25, 0.6198], ["Rh", "4a", 0, 0, 0], ["Si", "4c", 0.25, 0.25, 0.25], ["S", "8h", 0, 0.0198, 0.2444], ["S", "8i", 0.2308, 0.25, 0.0146]], "relaxed_in": "r²SCAN", "starting_structure": "a guess, made by putting other elements into another crystal's structure, and relaxing or resizing it with learned potentials"}, "values": {"band_gap_eV": 1.8, "gap_type": "direct", "valence_top_at": "Γ", "conduction_bottom_at": "Γ", "least_direct_gap_eV": 1.8, "band_gap_with_spin_orbit_eV": 1.8}, "ground_state": {"method": "r²SCAN", "program": "dft", "energy_above_hull_meV_per_atom": 0, "band_gap_eV": 1.08, "magnetic_order": "none"}, "notes_on_the_results": {"notes": ["Spin–orbit coupling doesn't change the gap in r²SCAN on this structure, and so is taken not to change HSE06's."], "on_the_method": {"known_error": "In our tests on 13 compounds of Ru, Rh or Os without moments, to which it gave under 2.3 eV, HSE06's gap was always wider than the measured one, by 0.35 eV on average."}}, "run_times": {"this_property": ["HSE06 single point with band energies (14 atoms, 4×4×4 k-mesh, bands at 1 k-point): 34 s on 16 vCPUs (AMD EPYC).", "r²SCAN+SOC single point with band energies (14 atoms, 48 k-points, with a search for the band edges over many further k-points): 17 s on 16 vCPUs (AMD EPYC).", "Together these used 14 vCPU-minutes.", "Of these, the runs added for a study of the band edges with spin–orbit coupling (methods run: r²SCAN+SOC) used 4.5 vCPU-minutes.", "A calculation may also rest on runs that weren't added for it."]}}